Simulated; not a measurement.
{"formula": "LiTlHPO3", "space_group": "C2", "property": "point defect", "of": {"defect": "F on O's site", "site": ["O", "4c", 0.1362, 0.1904, 0.268]}, "method": {"name": "HSE06 supercell at one k-point, with the atoms held where r²SCAN+rVV10 left them after a search in PBEsol, and corrected for its size", "program": "VASP 6.6.1, with our DFT code for the band gap and the permittivities, and pydefect 0.10.1 for the correction"}, "notes": ["Charges from +3 to −1 were calculated, in a supercell of 84 atoms whose images lie 10.6 Å apart. There, at one mean-value k-point, away from Γ, VASP relaxed 18 defect structures with PBEsol, and then, with r²SCAN+rVV10, the best at each charge that the defect held. A relaxation stops, often at its first step in the second functional, once it is predicted to gain under 4 meV more in the first or 8 meV in the second, and that gain is counted. One that runs out of steps may have up to 50 meV left. The size correction (after Kumagai and Oba) uses a static permittivity of 9.6 to 13.7 by axis. Of three sites it is on the one that is lowest at a charge of +1, by 0.02 and 0.17 eV in PBEsol. Its other charges were started only there, and on another site its levels may differ.", "Only the nearest neighbours are listed, so longer bonds may be left out.", "In such a compound of Tl, HSE06's gap may be too wide as well as too narrow, and the levels' depths err with it.", "The remaining notes are on the crystal's structure and ground state.", "The gap in r²SCAN+rVV10 is typically 20 to 30% too narrow, by our tests.", "With spin–orbit coupling a gap in r²SCAN+rVV10 is usually too narrow, so it needn't be nearer the real one than the gap without."], "structure": {"cell": {"a": 14.194, "b": 5.006, "c": 5.317, "beta": 90.73}, "sites": [["Li", "4c", 0.2483, 0, 0.1843], ["Tl", "4c", 0.0891, 0.0319, 0.7497], ["H", "4c", 0.0568, 0.6013, 0.2177], ["P", "4c", 0.1429, 0.4919, 0.3083], ["O", "4c", 0.1362, 0.1904, 0.268], ["O", "4c", 0.1494, 0.5633, 0.5871], ["O", "4c", 0.2202, 0.6218, 0.1512]], "relaxed_in": "r²SCAN+rVV10", "starting_structure": "a measured one from the Crystallography Open Database"}, "values": {"host_band_gap_eV": 5.14, "stable_charges": [1, -1], "transition_levels": [{"charges": "+1/-1", "above_valence_band_eV": 3.64, "below_conduction_band_eV": 1.5}]}, "ground_state": {"method": "r²SCAN+rVV10", "program": "our DFT code", "energy_above_hull_meV_per_atom": 1, "magnetic_order": "none"}, "notes_on_the_results": {"notes": ["VASP then ran HSE06 on three of the defect's structures and on the perfect cell, with the atoms held. Those are the states that were stable in r²SCAN or might become so, and the hybrid hasn't tested any other charge. The valence-band top is the perfect cell's highest level, moved by r²SCAN's step from its k-point to the true top, and the gap of 5.1 eV is HSE06's by our DFT code. These values leave out spin–orbit coupling, which narrows the ground state's gap by 0.39 eV.", "As the Fermi level rises through the gap, the defect's charge goes from +1 to −1. (+1/−1) lies 3.64 eV above the valence-band top and 1.50 eV below the conduction-band bottom. It takes more than one electron at once (negative U), and there the charge 0 lies 0.80 eV higher.", "Counting from the valence-band top, the study from r²SCAN+rVV10's energies, in the same gap, has (+1/−1) at 3.45 eV.", "At a charge of +1, it has 1 P at 1.61 Å, where O had 1 P at 1.53 Å. At a charge of −1, it has 1 Li at 1.79 Å, where O had 1 P at 1.53 Å and 1 Li at 1.91 Å (of which 1 P is now 3.06 Å away), and lies 0.9 Å off the site, and one H atom has moved 0.9 Å towards the defect's site."], "on_the_method": {"known_error": "Twenty donors' levels were 0.13 eV from measured ones on average, but the eight deeper than 0.1 eV were 0.3 off and the worst 1.2."}}, "run_times": {"this_property": ["Our DFT code, r²SCAN single point, 2 runs (14 atoms): 11 s (60 k-points) and 19 s (192 k-points) on 4 vCPUs (AMD EPYC).", "Our DFT code, r²SCAN single point with band energies, 2 runs (14 atoms, 60 k-points): 8 s (bands at 68 k-points) and 11 s (bands at 110 k-points) on 16 vCPUs (AMD EPYC).", "Our DFT code, HSE06 single point with band energies (14 atoms, 36 k-points, bands at 7 k-points): 58 s on 16 vCPUs (Intel Xeon).", "Our DFT code, r²SCAN single point with band energies (14 atoms, 100 k-points, bands at 4 k-points): 15 s on 4 vCPUs (Intel Xeon).", "Our DFT code, r²SCAN DFPT Γ-point phonons, permittivity and Born charges with their ground state (14 atoms, 60 k-points, further k-points of its own for the field's response): 39 s on 16 vCPUs (Intel Xeon).", "pydefect, finite-size charge corrections, 19 runs: 2 to 4 s each on 4 vCPUs, summing to 45 s.", "Its runs, timed or not, include those on the perfect crystal, and the semilocal search for the defect's structures."]}}